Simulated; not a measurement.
{"material": "amorphous Si₄₆B₃₁Ti₁₄Al₉ oxide", "family": "silicate glasses and oxynitrides", "design": {"base": "Si", "second": "Al", "second_percent": 9, "third": "B", "third_percent": 31, "fourth": "Ti", "fourth_percent": 14, "nitrogen": 0}, "nominal_atomic_percent": {"Al": 3.21, "B": 11.07, "O": 64.29, "Si": 16.43, "Ti": 5.0}, "method": "One cell of this glass, which learned potentials quenched from the melt and DFT then relaxed. One cell's values scatter about the glass's. Springs kept the hot anions from pairing. So fast a quench leaves more disorder than a real glass has, and the composition may really crystallise or unmix. VASP then calculated the cells in r²SCAN+rVV10 at one k-point, without spin. A cell counts as relaxed if no force is over 0.15 eV/Å. A learned potential proposes how the ions follow a strain or a field, and directions in which it slides are pinned. That can leave one cell's modulus a fifth too high. The moduli are Voigt's averages, an upper bound. Neighbours are counted within 1.32 times the cation's usual distance to its three nearest anions, and their means are over the cations. The mean bond length averages each kind of bond's median. The formation energy is from the elements' crystals and molecules, whose runs had their own cutoff and k-meshes, with no correction. The electrons' responses are plain r²SCAN's. The spectrum is of independent electrons on a finer mesh, with the empty bands raised by HSE06's shift. Tauc's line is fitted where α is 30,000 to 200,000 per cm, and no gap is given where it ends well below the cells' lowest transitions. The index is at 633 nm, from ε∞ in a finite field, with that spectrum's dispersion.", "check_against_measurements": {"summary": "Against measurements on dense films and bulk glasses of oxides and oxynitrides, this method's mean error, and its root-mean-square error in a change, were: density 1% low and 5% (45 cases); Young's modulus 18% low and 21% (29 cases); index 1% high and 3% (34 cases); dielectric constant κ 3% low and 37% (76 cases); Tauc gap 13% low and 23% (31 cases, and 1 with no value). Over amorphous materials of all sorts, they were 1% high and 2% for 50 bond lengths, and 1% high and 13% for 53 coordination numbers. No formation energy or thermal conductivity was compared.", "properties": {"density": {"bar": "met", "least_change_taken_as_resolved": "12%"}, "Young's modulus": {"bar": "missed, with an error in a change of 21% (23% among films), against a bar of 11% and 64% for predicting no change", "least_change_taken_as_resolved": "26%"}, "refractive index": {"bar": "missed, with an error in a change of 4.1% among films, against a bar of 3.5% and 19% for predicting no change", "least_change_taken_as_resolved": "7%"}, "dielectric constant κ": {"bar": "missed, with an error in a change of 37% (45% among films), against a bar of 15% and 90% for predicting no change", "least_change_taken_as_resolved": "57%"}, "Tauc gap": {"bar": "missed, with an error in a change of 23%, against a bar of 9% and 39% for predicting no change", "least_change_taken_as_resolved": "26%"}, "mean bond length": {"bar": "missed, with an error in a change of 2.7% among films, against a bar of 2% and 22% for predicting no change", "least_change_taken_as_resolved": "4%"}, "mean coordination number": {"bar": "missed, with an error in a change of 13% (15% among films), against a bar of 10% and 69% for predicting no change", "least_change_taken_as_resolved": "17%"}}}, "atoms_in_the_cell": {"Al": 3, "B": 11, "O": 63, "Si": 16, "Ti": 5}, "density_g_per_cm3": 2.251, "mean_coordination": 3.743, "mean_bond_length_angstrom": 1.603, "formation_energy_ev_per_atom": -2.893, "failures": ["It gave no elastic constants. They came out unstable, which this method's noise can cause."], "structure_from_the_learned_potential": {"cubic_cell_side_angstrom": 11.165, "positions_angstrom": {"Al": [[10.963, 10.733, 6.238], [0.148, 5.383, 9.405], [6.13, 0.295, 7.4]], "B": [[4.742, 5.347, 4.082], [7.154, 5.103, 5.206], [2.355, 2.824, 7.249], [0.163, 6.901, 5.373], [11.067, 2.461, 6.272], [3.694, 4.238, 2.099], [3.844, 1.307, 8.779], [10.475, 4.997, 6.676], [6.785, 1.678, 4.906], [7.086, 4.971, 10.625], [1.87, 0.764, 10.064]], "O": [[7.533, 10.907, 8.29], [6.027, 7.969, 5.367], [6.722, 10.694, 2.128], [4.648, 4.94, 2.763], [10.474, 5.474, 7.871], [3.037, 3.199, 2.797], [9.218, 0.246, 2.255], [9.877, 10.361, 4.856], [5.276, 10.212, 6.534], [10.501, 6.398, 10.517], [5.902, 4.536, 11.135], [10.863, 9.752, 7.609], [7.534, 6.002, 6.159], [0.762, 3.563, 1.198], [8.12, 4.279, 4.714], [11.047, 9.033, 10.191], [10.079, 2.815, 3.288], [9.888, 2.365, 0.301], [3.659, 5.977, 4.602], [8.537, 8.456, 3.515], [9.208, 5.745, 2.694], [5.863, 5.057, 4.772], [7.5, 1.905, 1.1], [8.728, 8.157, 9.514], [10.462, 3.652, 6.298], [6.505, 1.501, 6.172], [1.072, 1.383, 10.977], [4.982, 9.848, 3.91], [0.321, 3.676, 9.754], [9.384, 8.123, 0.89], [10.428, 1.305, 6.061], [1.453, 10.83, 5.749], [6.225, 8.44, 10.411], [3.405, 1.297, 4.892], [3.482, 8.45, 5.543], [8.038, 1.36, 4.382], [1.441, 6.721, 5.737], [6.695, 7.78, 7.912], [0.563, 4.624, 3.752], [6.682, 7.253, 1.567], [5.096, 0.988, 8.605], [10.856, 8.041, 4.83], [4.762, 9.104, 1.355], [7.174, 6.066, 9.838], [1.361, 2.356, 6.226], [8.025, 10.836, 11.01], [0.973, 1.411, 3.791], [2.383, 4.132, 7.445], [8.534, 8.428, 6.119], [1.385, 10.95, 9.251], [3.068, 1.824, 7.712], [1.704, 6.078, 9.091], [3.461, 4.39, 0.782], [8.014, 1.938, 9.68], [10.389, 5.842, 5.537], [4.254, 0.446, 2.194], [3.173, 1.146, 9.961], [8.196, 4.257, 10.944], [4.443, 6.763, 0.193], [9.948, 0.206, 9.379], [3.584, 6.402, 7.219], [4.043, 4.951, 9.391], [5.87, 2.123, 3.944]], "Si": [[8.358, 2.661, 11.088], [5.525, 7.896, 0.599], [2.918, 5.431, 8.332], [4.442, 5.206, 10.929], [4.933, 9.186, 5.389], [7.217, 7.632, 9.418], [7.861, 0.32, 1.313], [7.186, 7.565, 6.407], [1.844, 1.036, 5.107], [0.227, 2.759, 11.046], [5.184, 10.276, 2.38], [9.967, 7.885, 10.54], [9.402, 8.792, 4.816], [11.081, 10.242, 9.12], [3.058, 6.922, 5.783], [8.335, 0.333, 9.523]], "Ti": [[9.63, 1.007, 3.82], [8.417, 7.323, 2.123], [4.232, 1.79, 3.381], [0.896, 3.157, 2.901], [9.759, 4.585, 3.922]]}}, "structure_relaxed_by_dft": {"cubic_cell_side_angstrom": 11.184, "positions_angstrom": {"Al": [[11.036, 10.748, 6.257], [0.094, 5.416, 9.37], [6.123, 0.211, 7.46]], "B": [[4.779, 5.24, 4.114], [7.192, 5.101, 5.258], [2.405, 2.83, 7.209], [0.169, 6.877, 5.339], [11.122, 2.458, 6.297], [3.629, 4.209, 2.12], [3.858, 1.331, 8.757], [10.447, 4.995, 6.69], [6.855, 1.62, 4.987], [7.012, 4.983, 10.631], [1.842, 0.847, 10.064]], "O": [[7.504, 10.809, 8.364], [6.077, 7.991, 5.366], [6.805, 10.707, 2.189], [4.711, 4.658, 2.848], [10.349, 5.464, 7.889], [2.928, 3.169, 2.749], [9.298, 0.254, 2.263], [9.962, 10.378, 4.867], [5.244, 10.181, 6.572], [10.521, 6.408, 10.544], [5.816, 4.581, 11.155], [10.951, 9.743, 7.616], [7.594, 6.035, 6.167], [0.682, 3.623, 1.197], [8.151, 4.25, 4.786], [11.077, 9.045, 10.212], [10.063, 2.826, 3.288], [9.873, 2.403, 0.239], [3.675, 5.912, 4.541], [8.558, 8.514, 3.52], [9.184, 5.773, 2.733], [5.888, 5.058, 4.854], [7.527, 1.889, 1.112], [8.741, 8.161, 9.57], [10.543, 3.656, 6.316], [6.577, 1.397, 6.247], [1.041, 1.435, 11.001], [5.015, 9.895, 3.939], [0.34, 3.726, 9.752], [9.429, 8.138, 0.919], [10.488, 1.292, 6.148], [1.502, 10.853, 5.734], [6.232, 8.49, 10.421], [3.401, 1.344, 4.79], [3.513, 8.402, 5.469], [8.107, 1.32, 4.437], [1.455, 6.683, 5.668], [6.737, 7.802, 7.92], [0.53, 4.626, 3.755], [6.706, 7.306, 1.564], [5.095, 0.919, 8.663], [10.877, 8.021, 4.798], [4.813, 9.187, 1.381], [7.123, 6.1, 9.872], [1.408, 2.354, 6.197], [8.087, 10.82, 11.067], [0.887, 1.401, 3.81], [2.372, 4.128, 7.46], [8.581, 8.466, 6.124], [1.373, 11.016, 9.277], [3.177, 1.852, 7.628], [1.607, 6.15, 8.952], [3.377, 4.542, 0.845], [7.983, 1.869, 9.691], [10.396, 5.84, 5.541], [4.371, 0.528, 2.225], [3.114, 1.305, 9.914], [8.105, 4.225, 10.909], [4.435, 6.852, 0.237], [9.946, 0.163, 9.362], [3.591, 6.37, 7.163], [3.935, 5.06, 9.449], [5.933, 2.118, 4.053]], "Si": [[8.328, 2.64, 11.072], [5.546, 7.971, 0.607], [2.867, 5.47, 8.302], [4.374, 5.301, 10.976], [4.949, 9.179, 5.393], [7.222, 7.66, 9.439], [7.923, 0.312, 1.342], [7.235, 7.595, 6.415], [1.857, 1.039, 5.065], [0.198, 2.813, 11.044], [5.252, 10.338, 2.423], [9.994, 7.9, 10.578], [9.449, 8.82, 4.815], [11.117, 10.25, 9.132], [3.072, 6.878, 5.716], [8.336, 0.267, 9.554]], "Ti": [[9.696, 1.002, 3.831], [8.433, 7.362, 2.145], [4.325, 1.905, 3.36], [0.846, 3.161, 2.885], [9.751, 4.588, 3.93]]}}, "run_times": ["melt and quench on the learned potential PET-MAD-S 1.6 (with VASP's single points, to correct its pressure), 6 runs (98 to 101 atoms): 6,265 to 8,090 s each on 4 vCPUs (AMD EPYC).", "r²SCAN+rVV10 relaxation in VASP, 6 runs (98 to 101 atoms): 427 to 2,849 s each on 16 vCPUs (AMD EPYC).", "r²SCAN response to a field in VASP, 4 runs (98 to 101 atoms): 1,541 to 2,054 s each on 16 vCPUs (AMD EPYC).", "r²SCAN response to a field in VASP (again, by damped steps, as the Born charges had missed their sum rule), 3 runs (98 to 101 atoms): 1,457 to 3,091 s each on 16 vCPUs (AMD EPYC).", "r²SCAN+rVV10 force constants in VASP, 4 runs (98 to 101 atoms): 548 to 911 s each on 16 vCPUs (AMD EPYC).", "r²SCAN+rVV10 elastic constants in VASP, 5 runs (98 to 101 atoms): 1,032 to 1,222 s each on 16 vCPUs (AMD EPYC).", "HSE06 levels in VASP, 4 runs (98 to 101 atoms): 158 to 163 s each on 16 vCPUs (AMD EPYC).", "r²SCAN optical spectrum in VASP, 4 runs (98 to 101 atoms): 334 to 849 s each on 16 vCPUs (AMD EPYC, Intel Xeon).", "r²SCAN+rVV10 elastic constants in VASP, with no result: 1,262 s on 16 vCPUs (AMD EPYC)."]}